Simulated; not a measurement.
{"formula": "Cs2In2(Te4O10)(TeO3)2", "space_group": "P-1", "property": "relaxed structure and ground state", "method": {"name": "optB88-vdW", "program": "VASP 6.6.1", "in_general": "The crystal is relaxed with density functional theory in VASP, a plane-wave PAW code, using optB88-vdW, a nonlocal van der Waals functional, with spin. DFT starts from a learned potential's guess (PET-MAD or PET-OMat) where that lies near the starting structure, and from the starting structure too where the guess goes far. A few collinear magnetic orders are tried wherever a moment survives, and the relaxation keeps the starting symmetry unless such an order lowers it. All this is at 0 K, for perfectly ordered crystals, without zero-point energy, spin–orbit coupling or a Hubbard U. VASP gives the energies, forces and stresses, and our own optimiser moves the atoms and the cell, with the stress corrected for the finite cutoff."}, "notes": ["Its formula, as written here, counts as 2 formula units."], "structure": {"cell": {"a": 5.855, "b": 7.768, "c": 11.315, "alpha": 79.83, "beta": 89.34, "gamma": 68.73}, "sites": [["Cs", "2i", 0.1749, 0.609, 0.3386], ["In", "1a", 0, 0, 0], ["In", "1f", 0.5, 0, 0.5], ["Te", "2i", 0.0796, 0.8271, 0.6522], ["Te", "2i", 0.2293, 0.5007, 0.9196], ["Te", "2i", 0.483, 0.032, 0.1638], ["O", "2i", 0.1148, 0.4521, 0.1055], ["O", "2i", 0.1658, 0.2274, 0.4238], ["O", "2i", 0.2095, 0.7493, 0.9265], ["O", "2i", 0.25, 0.5678, 0.7313], ["O", "2i", 0.247, 0.1312, 0.9106], ["O", "2i", 0.2645, 0.9022, 0.1566], ["O", "2i", 0.2875, 0.8158, 0.5217], ["O", "2i", 0.3835, 0.0727, 0.6758]], "relaxed_in": "optB88-vdW", "starting_structure": "a measured one from the Crystallography Open Database", "before_relaxation": {"space_group": "P-1", "cell": {"a": 5.808, "b": 7.746, "c": 11.288, "alpha": 79.55, "beta": 89.42, "gamma": 69.38}, "sites": [["Cs", "2i", 0.1813, 0.61, 0.3391], ["In", "1a", 0, 0, 0], ["In", "1f", 0.5, 0, 0.5], ["Te", "2i", 0.0766, 0.8259, 0.6523], ["Te", "2i", 0.2215, 0.5085, 0.9205], ["Te", "2i", 0.4861, 0.0241, 0.1659], ["O", "2i", 0.1107, 0.465, 0.1026], ["O", "2i", 0.1648, 0.2218, 0.4293], ["O", "2i", 0.184, 0.7561, 0.9228], ["O", "2i", 0.2338, 0.5731, 0.7342], ["O", "2i", 0.2395, 0.1287, 0.9023], ["O", "2i", 0.2743, 0.8955, 0.1481], ["O", "2i", 0.2936, 0.8137, 0.5306], ["O", "2i", 0.4068, 0.0767, 0.6727]]}}, "values": {"volume_Å3_per_atom": 18.13, "density_g_per_cm3": 5.35, "formation_energy_eV_per_atom": -1.426, "band_gap_eV": 2.99, "least_direct_gap_eV": 2.99, "magnetic_order": "none"}, "measured": ["Measured at 298 K: a = 5.808 Å, b = 7.746 Å, c = 11.288 Å, α = 79.55°, β = 89.42° and γ = 69.38° (Bae et al., Inorganic Chemistry, 2014; COD 4341257). The relaxed volume is 1.0% larger. In the measured cell, the relaxed fractional coordinates put every atom within 0.16 Å of its measured place."], "notes_on_the_results": {"notes": ["Relaxed Cs₂In₂(Te₄O₁₀)(TeO₃)₂ (its formula unit is taken as CsInTe₃O₈): space group P-1, 26 atoms in the primitive cell, 18.13 Å³ per atom, 5.35 g/cm³", "Neighbours: Cs has 10 O at 2.97 to 3.75 Å [1 more O at 4.16 Å]. In1 and In2 have 6 O at 2.16 to 2.20 Å [InO₆ octahedron, angles 86 to 94°]. Te1 and Te3 have 3 O at 1.89 to 1.94 Å [TeO₃ trigonal pyramid]. Te2 has 4 O at 1.91 to 2.21 Å. O1 has 2 Te at 1.93 and 2.21 Å (102° apart) and 1 Cs at 3.17 Å. O2 and O7 have 1 Te at 1.89 to 1.90 Å, 1 In at 2.16 to 2.19 Å (Te–O–In 118 to 119°) and 2 Cs (1 at 2.97 to 3.05 and 1 at 3.47 to 3.75 Å). O3 has 1 Te at 1.91 Å and 1 In at 2.19 Å (Te–O–In 143°). O4 has 2 Te at 1.94 and 2.12 Å (118° apart) and 2 Cs at 3.29 and 3.41 Å. O5 and O8 have 1 Te at 1.90 to 1.93 Å, 1 In at 2.20 Å (Te–O–In 115 to 134°) and 1 Cs at 3.29 to 3.56 Å. O6 has 1 Te at 1.90 Å, 1 In at 2.20 Å (Te–O–In 117°) and 1 Cs at 2.98 Å. The shortest Cs–Te distance is 4.10 Å.", "Formation energy: −1.426 eV per atom, from bcc Cs (space group Im-3m), tetragonal In (space group I4/mmm), trigonal Te (space group P3_121) and O₂ molecules.", "Magnetism: no moments survive from a start with parallel spins.", "Band gap (optB88-vdW): 2.99 eV, direct, at the zone-boundary point k = (0.5, 0.5, 0.5). The conduction bands are as low at a point near k = (0.53, 0.37, 0.42), to within 0.01 eV. Here k is in the reciprocal axes of the conventional cell."]}, "run_times": {"this_calculation": ["The learned potential PET-MAD, first guess at the structure, which DFT may not use (26 atoms): 19 s on 4 vCPUs (Intel Xeon).", "VASP, optB88-vdW single point, 2 runs (26 atoms): 3.0 min (12 k-points, spin-polarised, light settings) and 5.9 min (48 k-points) on 32 vCPUs (AMD EPYC).", "The learned potential PET-OMat, finite-difference Hessian to precondition DFT's relaxation (26 atoms): 14 s on 4 vCPUs (Intel Xeon).", "VASP, optB88-vdW relaxation (26 atoms, 12 k-points, 5 steps): 6.3 min on 32 vCPUs (AMD EPYC).", "VASP, optB88-vdW single point with band energies (26 atoms, 24 k-points, bands at 126 k-points): 14 min on 32 vCPUs (AMD EPYC).", "Together these used 16 vCPU-hours."]}}